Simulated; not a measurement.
{"series": "Loss of H from CHₙ as a radical, in the gas", "what_changes": "the number of ligands, n", "about": "These values are gathered from the members' own records, and the series may have further members that aren't given here. A pair of members is compared in the methods that have both. The methods disagree on it if two put it in opposite orders, each by more than any stated margin, and it's otherwise too close to tell if one is within that margin. Signs are counted likewise. A percentage is null where the mean size is within the margin. Agreement between methods doesn't show that they're right.", "quantities": [{"quantity": "the reaction's enthalpy at 298 K, in kJ/mol", "methods_and_checks": ["Single points, in Gaussian bases, on PBE0-D3(BJ) structures, with shared vibrational and spin–orbit terms. CCSD(T) is in a triple-zeta basis, with MP2's correction to quadruple zeta. A member may never have been made. The check that follows covers only the members that are marked as within it. On 36 measured main-group bond enthalpies (nearly all to H, halogens or alkyls, and none of them to Ga or In), ωB97M-V is off by a mean of 10 kJ/mol (3.1%), and passes the marks that were set beforehand."], "members": [{"member": "CH4", "note": "It's within the check.", "ωB97M-V": 438.7, "PBE0-D3(BJ)": 426.1, "r²SCAN-D4": 419.3, "ωB97M(2)": 440.6, "CCSD(T)": 436.2}, {"member": "CH3", "note": "It's within the check.", "ωB97M-V": 462.4, "PBE0-D3(BJ)": 453.9, "r²SCAN-D4": 453.6, "ωB97M(2)": 459.3, "CCSD(T)": 460.4}, {"member": "CH2", "note": "It's within the check. The DFT code warned of CH in r²SCAN-D4 (unstable start), so that method's value is less sure.", "ωB97M-V": 421.7, "PBE0-D3(BJ)": 440.2, "r²SCAN-D4": 453.2, "ωB97M(2)": 427.5, "CCSD(T)": 417.8}], "agreement": {"margin": 4.0, "all methods": {"on_each_member's_sign": {"agree": 3, "disagree": 0}, "on_each_pair's_order": {"agree": 1, "disagree": 1, "too_close_to_tell": 1}}, "PBE0-D3(BJ) against ωB97M-V": {"on_each_member's_sign": {"agree": 3, "disagree": 0}, "on_each_pair's_order": {"agree": 2, "disagree": 1}, "mean_difference": -0.867, "mean_absolute_difference_as_percent_of_the_mean_size": 3.0, "mean_absolute_difference_in_changes_between_members_as_percent_of_their_mean_size": 76.4}, "r²SCAN-D4 against ωB97M-V": {"on_each_member's_sign": {"agree": 3, "disagree": 0}, "on_each_pair's_order": {"agree": 1, "disagree": 1, "too_close_to_tell": 1}, "mean_difference": 1.1, "mean_absolute_difference_as_percent_of_the_mean_size": 4.5, "mean_absolute_difference_in_changes_between_members_as_percent_of_their_mean_size": 125.1}, "ωB97M(2) against ωB97M-V": {"on_each_member's_sign": {"agree": 3, "disagree": 0}, "on_each_pair's_order": {"agree": 3, "disagree": 0}, "mean_difference": 1.53, "mean_absolute_difference_as_percent_of_the_mean_size": 0.8, "mean_absolute_difference_in_changes_between_members_as_percent_of_their_mean_size": 21.9}, "CCSD(T) against ωB97M-V": {"on_each_member's_sign": {"agree": 3, "disagree": 0}, "on_each_pair's_order": {"agree": 3, "disagree": 0}, "mean_difference": -2.8, "mean_absolute_difference_as_percent_of_the_mean_size": 0.6, "mean_absolute_difference_in_changes_between_members_as_percent_of_their_mean_size": 4.7}}}, {"quantity": "the length of the bond that breaks, in Å", "methods_and_checks": ["Relaxed in PBE0-D3(BJ), in the DFT code. On 33 measured gas-phase bond lengths, PBE0-D3(BJ) is off by a mean of 0.009 Å (0.5%), and passes the marks that were set beforehand."], "members": [{"member": "CH4", "PBE0-D3(BJ)": 1.089}, {"member": "CH3", "PBE0-D3(BJ)": 1.079}, {"member": "CH2", "PBE0-D3(BJ)": 1.078}]}]}